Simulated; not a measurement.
{"formula": "RuB", "space_group": "P-6m2", "property": "barrier to an atom's migration", "of": {"atom": "B", "mechanism": "interstitial", "path": "the easiest"}, "method": {"name": "r²SCAN in a supercell, on paths from nudged elastic bands in the learned potential PET-MAD", "program": "The DFT code, with UPET 0.3.1 and ASE 3.30 for the paths"}, "notes": ["The barrier is the least energy, above the lowest form of one isolated interstitial, at which the hops that were found join into an endless path. The energy to make the interstitial, its binding to other defects, and zero-point motion are left out.", "The supercell has 54 atoms and repeats every 8.5 Å, with the crystal's lattice held. The interstitial is neutral, since the crystal is a metal.", "The potential's own values, the hops' lengths and the size corrections come from structures that the learned potential PET-MAD relaxed and DFT didn't. The potential was trained on r²SCAN.", "Each energy has its own size correction, for the strain between the defect and its periodic copies, which the potential finds in a cell of 324 atoms.", "The atoms may move in turn, so at the saddle the one that moves farthest needn't be in the bottleneck.", "Fixed settings of the search for hops, unless a run says otherwise: BFGS relaxes the defect's forms to 0.015 eV/Å or for 150 steps, whichever comes first. A band starts with 5 to 9 images between its ends, and has springs of 1 eV/Å² and the improved tangent. FIRE moves it to 0.3 eV/Å or for 25 steps, and then, with its top image climbing and looser limits for the others, to 0.04 eV/Å or for 80 steps. A band that passes a resting place is split there. A top image that hasn't settled is then moved on its own, by BFGS. A hop is given up if its ends relax to other places, if over 0.12 eV/Å is left on its top image, or if an atom jumps over 2.2 Å between images. In a larger cell BFGS relaxes each form and saddle to 0.01 eV/Å or for 110 steps, with a saddle kept from moving along its band. Any band still running 120 minutes into the search is stopped, and so is any relaxation at 180 minutes.", "Fixed settings of DFT's correction of a hop: it takes up to 10 quasi-Newton steps, which start from the potential's force constants and move no atom over 0.2 Å. They end once the next is predicted to change the energy by under 0.02 eV, or 0.06 after the last that is allowed, and that change is added. A saddle whose first forces reach 0.15 eV/Å (rms) is also tested by a step off it, if any step is left."], "caution": "Some of these results are doubtful; see the notes after them.", "values": {"barrier_eV": 0.9, "path_crosses_the_crystal": "in the ab plane", "hops_calculated_in_DFT": [{"between": "two like interstitial sites", "atoms_move_by_Å": [1.65, 1.65], "saddle_above_the_lowest_form_eV": 0.9}], "neighbours_of_the_atom_that_moves_farthest": {"at_the_limiting_saddle": "4 Ru at 2.06 Å and 3 B at 2.12 to 2.20 Å", "nearest_other_atom_there": "Ru at 2.78 Å", "nearest_Ru_there_had_they_not_moved": "2.00 to 2.04 Å", "nearest_Ru_when_it_is_on_its_lattice_site": "6 at 2.18 Å"}, "size_correction_in_the_barrier_eV": -0.03, "by_the_learned_potential_alone": {"barrier_eV": 1.14, "energies_along_the_limiting_hop_without_size_correction_eV": [0.0, 0.22, 0.87, 1.18, 0.77, 1.17, 0.87, 0.21, 0.0], "limiting_hop_bows_by_Å": 0.0}}, "structure": {"cell": {"a": 2.857, "c": 2.845}, "sites": [["Ru", "1a", 0, 0, 0], ["B", "1d", "1/3", "2/3", 0.5]], "relaxed_in": "r²SCAN", "starting_structure": "a calculated one from the Materials Cloud three-dimensional crystals database, as copied in the data set Massive Atomic Diversity"}, "ground_state": {"method": "r²SCAN", "program": "dft", "energy_above_hull_meV_per_atom": 0, "magnetic_order": "none"}, "notes_on_the_results": {"notes": ["As the potential relaxes it, without DFT, the interstitial is at (0.67, 0.33, 0.50), with 3 B at 1.78 Å and 6 Ru at 2.18 Å.", "In the potential, and before any correction for the cell's size, the limiting hop has a resting place on the way, 0.40 eV below the saddle.", "On the potential's interstitial and saddle, r²SCAN found forces of 0.18 eV/Å (rms). Relaxing them in r²SCAN moved atoms by up to 0.02 Å. That took 1 step for the interstitial and 1 step for the saddle.", "Joining hops into one network in all three directions takes 2.94 eV, by a calculation that rests partly on structures which only the potential PET-OMat relaxed.", "In the supercell the potential has 1.18 eV for the saddle that limits its own easiest path, and on the same structures, with no atom moved, a second potential, PET-OMat, has 0.95 eV.", "The search follows a limited number of forms and hops, and can miss a lower path. Of 5 candidate hops, 4 were followed to a saddle, and 2 of those proved to be several hops in a row."]}, "run_times": {"this_property": ["The learned potential PET-MAD, relaxations and nudged elastic bands for an interstitial's hops (55 atoms, at least 4 paths, minima and saddles relaxed again with 325 atoms): 13 min on 16 vCPUs (Intel Xeon).", "The learned potential PET-MAD, finite-difference Hessian to precondition DFT's steps, 2 runs (55 atoms): 31 s each on 4 vCPUs (AMD EPYC).", "r²SCAN single point, 5 runs (55 atoms, 5×5×5 k-mesh): 35 s to 1.9 min each on 16 vCPUs (AMD EPYC), summing to 5.7 min.", "Together these used 5.0 vCPU-hours."]}}